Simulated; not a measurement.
{"step": "CH3CCH* → CH3CC* + H*", "face": "Rh(111)", "about": "Part of a network of reactions for the thermal atomic layer deposition of Rh on itself. The slab was cut from the crystal at rev-vdW-DF2's lattice (a = 3.811 Å), and is 6.6 Å thick, with its lowest 50% of atoms held. In rev-vdW-DF2's tests of this slab with Cl, CO and an adatom, a finer k-mesh than the energies' moved an energy of adsorption by up to 0.01 eV (0.6%), a wider cell (where the site was the same) by 0.04 eV (2.1%), and more held layers by 0.06 eV (3.0%), where the percentages are of those energies' mean size. The clean slab has no moment in rev-vdW-DF2, but r²SCAN+rVV10 has a magnetic state that is 3 meV an atom lower, which isn't used.", "method": "Plane-wave PAW DFT in our DFT code. rev-vdW-DF2 made the structures and vibrations, from starts that learned potentials proposed, and r²SCAN+rVV10, optB88-vdW and RPBE are single points on those structures. optB88-vdW is close kin to rev-vdW-DF2, so their agreement shows little, and RPBE has no dispersion, so it binds large fragments too weakly. A star marks what is adsorbed. Each fragment is alone in its cell on a clean face, where a film that grows is crowded and rough. Energies are electronic, with no zero-point energy unless they say so. The slab is Rh64, with its lowest 32 atoms held, in a cell of 1.01 nm² by 22.5 Å, with a dipole correction. Its k-mesh is 2×2 shifted for structures and 3×3 shifted for energies, which are extrapolated from a Gaussian smearing of 0.2 eV. Each energy had a search for lower electronic states. rev-vdW-DF2's also tested for a magnet, and the other methods have spin only where it found one. Wavenumbers are with the slab held still, so by the reduced mass the stretch of a bond to one of its atoms is too low, by up to about half where that atom is much the lighter. Reactants and products are each at their lowest found, and apart, from runs that aren't among those timed here. Free molecules and solids were relaxed in rev-vdW-DF2 too, in cells and meshes of their own, and each method has one cutoff for them and the slab. Atoms count as bonded within 1.22 times the sum of their covalent radii plus 0.1 Å, and hollows of different stacking aren't told apart.", "search": "The learned potential PET-MAD began 18 scans and 40 guesses with the bonds half made, and refined the lowest, which it also tried at 24 other places. Another learned potential climbed from 32 copies of the lowest tops. DFT tried 3 of the lowest paths, and a lower one may exist. Moves between sites and conformers are taken to be faster than the step. One calculator jumped between all these structures, which is the likely cause of any warning on its trajectory's energy.", "known_errors": ["Against 15 barriers of small molecules on Ru, Rh, Ir and NiAl, derived from measurements (three are those of functionals that match molecular beams, one of them RPBE), the mean absolute error was 0.41 eV (46% of the mean size) in rev-vdW-DF2, 0.50 (55%) in r²SCAN+rVV10, 0.35 (39%) in optB88-vdW and 0.16 (18%) in RPBE. On average rev-vdW-DF2 put the 7 from the gas 0.56 eV (77%) too low, the 5 splittings on the surface 0.29 eV (31%) too low and the 3 recombinations 0.28 eV (22%) too high. In rev-vdW-DF2, 29 differences between them of over 0.2 eV (0.87 on average) were 58% off, and 86% had the right sign. So rev-vdW-DF2 missed our pass mark (0.2 eV and 25%, with differences under 50% off and 85% right in sign). RPBE met it. Trends between faces are barely tested. No measured case had a halogen, a precursor or a large ligand, or was on Mo or a silicide.", "A random 162 steps were searched again on PET-MAD alone, about three times as hard and from another seed. In rev-vdW-DF2 its top was over 0.1 eV lower (about 14% of a typical barrier) in 24, and that much higher in 11. Only 10 of the lower ones were converged saddles that lead to the products, and those were at most 0.5 eV lower.", "As a test of the program alone, VASP made r²SCAN+rVV10 single points on the same structures for 1099 steps of smaller fragments without spin. Its barriers differed from our DFT code's by a mean 0.004 eV (0.6% of their mean size), and by at most 0.03."], "outcome": "The top is a saddle that was converged on DFT's forces, with a negative curvature along its mode. DFT relaxations from its two sides gave the structures before and after it. Those could stop at 0.05 eV/Å, so either may be a shelf and no true minimum.", "top_above_the_reactants_eV": {"rev-vdW-DF2": 0.98, "r²SCAN+rVV10": 0.95, "optB88-vdW": 1.09, "RPBE": 1.06, "range": "0.14 eV, 14% of their mean size (0.14 eV without RPBE)"}, "top_above_the_free_molecule_eV": {"rev-vdW-DF2": -1.85, "r²SCAN+rVV10": -2.18, "optB88-vdW": -1.62, "RPBE": -0.8, "range": "1.38 eV, 86% of their mean size (0.56 eV without RPBE)", "signs": "agree"}, "reaction_energy_eV": {"rev-vdW-DF2": 0.28, "r²SCAN+rVV10": 0.2, "optB88-vdW": 0.4, "RPBE": 0.37, "range": "0.20 eV, 64% of their mean size (0.20 eV without RPBE)", "signs": "agree"}, "rates": {"about": "By transition-state theory, at kT/h over the highest in free energy of the top and the two sides, with no tunnelling, diffusion or count of equivalent paths. Where two fragments meet, a constant is per site, and is to be multiplied by both coverages. The adsorbate's atoms vibrate harmonically on a rigid slab, with imaginary modes and those under 50 cm⁻¹ raised to that, which understates the entropy of what is loosely bound.", "°C": [200, 300, 400], "forward": {"rev-vdW-DF2_zero_point_change_to_the_top_eV": -0.16, "rev-vdW-DF2_prefactor_over_the_top_at_300_°C_per_s": "2.9e+13", "log10_rate_constant_per_s": {"rev-vdW-DF2": [4.7, 6.3, 7.4], "r²SCAN+rVV10": [5.0, 6.5, 7.6], "optB88-vdW": [3.4, 5.2, 6.5], "RPBE": [3.8, 5.6, 6.8], "range": [1.6, 1.3, 1.1], "range_without_RPBE": [1.6, 1.3, 1.1]}}, "backward": {"rev-vdW-DF2_zero_point_change_to_the_top_eV": -0.02, "rev-vdW-DF2_prefactor_over_the_top_at_300_°C_per_s": "1.8e+13", "log10_rate_constant_per_s": {"rev-vdW-DF2": [6.1, 7.4, 8.3], "r²SCAN+rVV10": [5.4, 6.9, 7.9], "optB88-vdW": [6.1, 7.4, 8.3], "RPBE": [6.1, 7.4, 8.3], "range": [0.7, 0.5, 0.4], "range_without_RPBE": [0.7, 0.5, 0.4]}}, "from_the_gas": {"about": "Of an ideal gas that is trapped at every collision, and then either leaves or takes this step, on 15 sites a nm².", "collisions_per_site_and_s_at_10_Pa": [13000.0, 12000.0, 11000.0], "log10_chance_per_collision": {"rev-vdW-DF2": [0.0, 0.0, 0.0], "r²SCAN+rVV10": [0.0, 0.0, 0.0], "optB88-vdW": [0.0, 0.0, 0.0], "RPBE": [0.0, 0.0, 0.0], "range": [0.0, 0.0, 0.0], "range_without_RPBE": [0.0, 0.0, 0.0]}}}, "in_rev-vdW-DF2": {"apart": {"CH3CCH*": "C to 2 Rh (×2)", "CH3CC*": "C to 3 Rh (×2)", "H*": "H to 3 Rh"}, "along_the_path": {"before": {"eV_against_the_top_on_the_structures_mesh": -0.81, "parting_C1–H2_Å": 1.1, "bonded": "C to 3 Rh (×2)"}, "top": {"eV_against_the_top_on_the_structures_mesh": 0.0, "parting_C1–H2_Å": 1.6, "bonded": "C to 3 Rh (×2); H to 1 Rh"}, "after": {"eV_against_the_top_on_the_structures_mesh": -0.7, "parting_C1–H2_Å": 3.25, "bonded": "C to 3 Rh (×2); H to 3 Rh"}}, "at_the_top": {"bonds_to_the_slab_Å": {"C1–Rh(s)": [1.94, 2.0, 2.0], "H2–Rh(s)": [1.65], "C3–Rh(s)": [2.23, 2.23, 2.28]}, "own_bonds_Å": {"C1–C3": 1.39, "C3–C4": 1.5, "C4–H5": 1.1, "C4–H6": 1.1, "C4–H7": 1.1}, "bader_charge_e": -0.37, "bader_charges_e": {"C1": -0.35, "H2": 0.02, "C3": -0.2, "C4": 0.05, "H5": 0.04, "H6": 0.04, "H7": 0.03}, "work_function_eV": {"clean": 5.43, "with_it": 4.83}, "d_band_centre_of_the_bonded_atoms_when_clean_eV": -1.77, "largest_move_of_a_slab_atom_Å": 0.19, "wavenumbers_cm-1": "881i 59 111 146 284 302 316 321 428 594 915 958 1024 1336 1370 1407 1421 1771 2927 2990 3019", "structure_Å": "C1 0.00 0.00 1.19; H2 1.27 -0.74 1.82; C3 -1.14 0.66 1.62; C4 -1.65 0.95 3.00; H5 -1.80 0.00 3.54; H6 -0.91 1.55 3.54; H7 -2.60 1.49 2.99; Rh(s) -1.38 -0.89 0.03; Rh(s) 1.44 -0.83 0.19; Rh(s) 0.08 1.64 0.03; Rh(s) -2.62 1.51 0.10"}}, "notes": ["No barrier was sought between the gas and its adsorbed state."], "run_times": ["a search for a fragment's poses with the learned potential PET-MAD (71 atoms): 420 s on 16 vCPUs (AMD EPYC).", "a search for a step's saddles with the learned potential PET-MAD (71 atoms): 577 s on 16 vCPUs (AMD EPYC).", "rev-vdW-DF2 search for a saddle and its ends in our DFT code, with the learned potential PET-MAD choosing the steps, 2 runs (71 atoms): 505 to 676 s each on 16 vCPUs (AMD EPYC).", "rev-vdW-DF2 relaxation of a slab in our DFT code (64 atoms): 27 s on 16 vCPUs (AMD EPYC).", "rev-vdW-DF2 single point on a slab in our DFT code, with a search for lower electronic states, 3 runs (64 to 71 atoms): 21 to 259 s each on 16 vCPUs (AMD EPYC).", "r²SCAN+rVV10 single point on a slab in our DFT code, with a search for lower electronic states, 2 runs (64 to 71 atoms): 103 to 177 s each on 16 vCPUs (AMD EPYC).", "optB88-vdW single point on a slab in our DFT code, with a search for lower electronic states, 2 runs (64 to 71 atoms): 43 to 69 s each on 16 vCPUs (AMD EPYC).", "RPBE single point on a slab in our DFT code, with a search for lower electronic states, 2 runs (64 to 71 atoms): 26 to 46 s each on 16 vCPUs (AMD EPYC).", "searches for saddles and their ends with a learned potential, and not DFT (71 atoms): 15 s on one shared H100.", "rev-vdW-DF2 force constants of an adsorbate by finite differences in our DFT code, 2 runs (71 atoms): 307 to 317 s each on 16 vCPUs (AMD EPYC)."]}